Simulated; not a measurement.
{"formula": "SrSc2Te4", "space_group": "Cmcm", "property": "relaxed structure and formation energy", "method": {"name": "r²SCAN+rVV10", "program": "dft"}, "notes": ["A learned potential took the relaxation's first steps, and DFT finished it. No distortion of lower symmetry was looked for, except any that an order of spins or orbitals brings, so the crystal may be unstable against one.", "The values with spin–orbit coupling rest on a further run, with no atom moved. All the others leave it out.", "The hull is built from a list of measured and predicted phases of these elements, in the same method. Most of those were relaxed by a learned potential and then loosely by DFT, which in a few left the potential's cell as it was.", "In our tests the cohesive energies of 22 transition metals missed by 0.4 eV per atom on average, and a compound carries its elements' errors in proportion.", "A label such as Te1 counts that element's sites, in the structure's order.", "The formation energy is relative to fcc Sr (ferromagnetic in r²SCAN+rVV10, unlike the real metal; the moments lower that metal by about 8 meV per Sr atom), hcp Sc (ferromagnetic in r²SCAN+rVV10, unlike the real metal; the moments lower that metal by about 40 meV per Sc atom) and trigonal Te.", "With spin–orbit coupling a gap in r²SCAN+rVV10 is usually too narrow, so it needn't be nearer the real one than the gap without."], "caution": "Some of these results are doubtful; see the notes after them.", "structure": {"cell": {"a": 4.253, "b": 13.859, "c": 14.584}, "sites": [["Sr", "4c", 0, 0.1129, 0.25], ["Sc", "8f", 0, 0.366, 0.067], ["Te", "4a", 0, 0, 0], ["Te", "4c", 0, 0.4365, 0.25], ["Te", "8f", 0, 0.2699, 0.6117]], "relaxed_in": "r²SCAN+rVV10", "before_relaxation": {"source": "a calculated one from the Alexandria database", "space_group": "Cmcm", "cell": {"a": 4.276, "b": 13.929, "c": 14.715}, "sites": [["Sr", "4c", 0, 0.113, 0.25], ["Sc", "8f", 0, 0.3665, 0.067], ["Te", "4a", 0, 0, 0], ["Te", "4c", 0, 0.4358, 0.25], ["Te", "8f", 0, 0.2697, 0.6111]]}}, "values": {"formation_energy_eV_per_atom": -1.587, "energy_above_hull_meV_per_atom": 33, "cohesive_energy_eV_per_atom": 4.5, "band_gap_eV": 0.34, "gap_is_direct": false, "least_direct_gap_eV": 0.81, "density_g_per_cm3": 5.32, "volume_Å3_per_atom": 30.7, "magnetic_order": "none", "formation_energy_with_spin_orbit_eV_per_atom": -1.578, "band_gap_with_spin_orbit_eV": 0.13, "least_direct_gap_with_spin_orbit_eV": 0.6, "dimensions_of_bonding": 3, "is_polar": false, "nearest_neighbours_Å": {"Sc–Te": 2.84, "Sr–Te": 3.24}, "neighbours": {"Sr": "8 Te (2 at 3.24, 4 at 3.35 and 2 at 3.97 Å) [1 more Te at 4.48 Å]", "Sc": "6 Te at 2.84 to 2.99 Å [ScTe₆ octahedron, angles 85 to 95°]", "Te1": "4 Sc at 2.99 Å and 2 Sr at 3.97 Å", "Te2": "2 Sc at 2.84 Å (140° apart) and 2 Sr at 3.24 Å", "Te3": "3 Sc (2 at 2.92 and 1 at 2.93 Å) and 2 Sr at 3.35 Å"}, "lowest_mixture_of_other_formulas": [{"formula": "Sc2Te3", "space_group": "Fddd", "share_of_atoms": 0.714, "formation_energy_eV_per_atom": -1.442, "structure_is_from": "the Materials Project"}, {"formula": "SrTe", "space_group": "Fm-3m", "share_of_atoms": 0.286, "formation_energy_eV_per_atom": -2.04, "structure_is_from": "the Materials Project"}], "energy_above_that_mixture_meV_per_atom": 26}, "notes_on_the_results": {"notes": ["With a gap as narrow as this crystal's, r²SCAN+rVV10 can put the wrong valley lowest, as it does in Ge.", "Through its 8 Te, Sr shares faces with 2 Sr, edges with 10 Sc, and corners with 2 Sr and 4 Sc. Through its 6 Te, Sc shares edges with 5 Sr and 5 Sc, and corners with 2 Sr and 3 Sc (Sc–Te–Sc 140 to 180°).", "The crystal lies 33 meV per atom above another structure of this formula, one from the Materials Project in space group Pnma. That structure has a formation energy of −1.620 eV per atom and 30.7 Å³ per atom, and is listed with 28 atoms in its primitive cell. On its own mesh of k-points, that structure's gap is 0.7 eV in r²SCAN+rVV10 (a full calculation, which looks between those k-points, may find it up to 1 eV narrower, or closed). The Materials Project or the COD lists a sample in that space group.", "No moments survive from a start with parallel spins.", "The band gap is indirect, from Γ to the zone-boundary point k = (0, 1, 0). The least direct gap lies at Γ. Here k is in the reciprocal axes of the conventional cell.", "In r²SCAN+rVV10, a gap as narrow as this crystal's is often half the real one, or less."], "on_the_method": {"known_error": "On compounds with a large volume per atom in our tests, it missed measured formation enthalpies by 0.06 eV per atom and volumes by 1.7% on average. Its competing phases and elements may have used any of our builds. Put on one zero, their energies agreed within 0.13 meV per atom in nine of ten, but about one magnetic run in fifty ended in another state."}}, "run_times": {"relaxation_and_ground_state": ["The learned potential PET-MAD, first guess at the structure, which DFT may not use (14 atoms): 14 s on 4 vCPUs (AMD EPYC).", "r²SCAN+rVV10 single point, 5 runs (14 atoms): from 13 s (40 k-points, light settings) to 22 s (96 k-points) on 4 vCPUs (AMD EPYC), summing to 92 s.", "r²SCAN+rVV10 relaxation (14 atoms, 48 k-points, 4 steps): 14 s on 16 vCPUs (AMD EPYC).", "r²SCAN+rVV10 single point with band energies, 2 runs (14 atoms, 80 k-points): 10 s (bands at 8 k-points) and 22 s (bands at 84 k-points) on 16 vCPUs (AMD EPYC).", "r²SCAN+rVV10+SOC single point with band energies, 2 runs (14 atoms, 40 k-points): 21 s (bands at 11 k-points) and 22 s (with a search for the band edges over many further k-points) on 16 vCPUs (AMD EPYC).", "Together these used 31 vCPU-minutes."]}}